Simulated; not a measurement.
{"formula": "V3Mn4Al", "space_group": "Pmmm", "property": "magnetocrystalline anisotropy and orbital moments", "method": {"name": "r²SCAN with spin–orbit coupling, in the projected form, by second variation, summed by tetrahedra", "program": "dft", "known_error": "On 20 ferromagnetic metals in our tests, given their measured structures and orders, it had the measured easy direction for 16 and the anisotropy constant within a factor of two for 10, but another order can reverse its sign. r²SCAN has no unique form for spins that can tilt. On 60 random magnets with small cells, in the DFT code but with smearing, older PAW data and coarser k-meshes, the spin–orbit part in its multicollinear form, which we trust less, differed from the projected form's by a median of 21%, and had the other sign for 6. In the projected form, second variation came within 10% of self-consistent runs for 56 of the 58 of those that had both."}, "notes": ["The anisotropy field is 2K/M, the magnetic hardness is √(K/μ₀M²), and the bound on the energy product is for a coercivity as large as that field.", "The anisotropy is for 0 K, and includes the dipolar energy. We haven't tested the orbital moments against measurements.", "The remaining notes are on the crystal's structure and ground state.", "r²SCAN can give a metal moments that are too large, or that the real one lacks, and can choose the wrong order.", "r²SCAN's large moments on V made several metals' volumes over 5% too large in our tests."], "structure": {"cell": {"a": 3.02, "b": 4.239, "c": 8.474}, "sites": [["V", "1a", 0, 0, 0], ["V", "2r", 0, 0.5, 0.2563], ["Mn", "1f", 0.5, 0.5, 0], ["Mn", "1h", 0.5, 0.5, 0.5], ["Mn", "2s", 0.5, 0, 0.2456], ["Al", "1c", 0, 0, 0.5]], "relaxed_in": "r²SCAN", "starting_structure": "a calculated one from the Alexandria database"}, "values": {"anisotropy_constant_MJ_per_m3": 0.11, "anisotropy_energy_meV_per_magnetic_atom": 0.011, "easy_axis": "b", "hard_axis": "a", "direction_is_clear_of_the_k_point_error": true, "anisotropy_field_T": 0.65, "magnetic_hardness_parameter": 0.86, "bound_on_the_energy_product_kJ_per_m3": 39, "spin_magnetisation_T": 0.44, "orbital_moments_μB": {"spins along b": {"V1": -0.023, "V2": -0.023, "Mn1": 0.008, "Mn2": 0.013, "Mn3": 0.011}, "spins along c": {"V1": -0.024, "V2": -0.023, "Mn1": 0.009, "Mn2": 0.011, "Mn3": 0.011}}}, "ground_state": {"method": "r²SCAN", "program": "dft", "energy_above_hull_meV_per_atom": null, "magnetic_order": "ferrimagnetic"}, "notes_on_the_results": {"notes": ["In the calculated order, spins are opposed in all of the Mn2–V2 pairs at 2.56 Å and in all of the Mn3–V1 pairs at 2.57 Å. An element's sites are numbered as they come in the structure. The real crystal's pattern can be another.", "Spin–orbit coupling is added to the collinear state by second variation. In r²SCAN the spin moments within atomic spheres are V1 −2.05, V2 −2.08, Mn1 3.01, Mn2 2.94, Mn3 2.97, Al −0.11 μB. The magnetic atoms are taken to be those of V1, V2, Mn1, Mn2 and Mn3.", "The easiest direction is b. Spins along c cost 0.0110 meV per magnetic atom more, and along a, the hardest, 0.0130. The barrier between the first two is K = 0.114 MJ/m³, to within about 0.005 from the k-points and how they are summed.", "In meV per magnetic atom, the energy along c less that along b is made of +0.0087 from spin–orbit coupling in second variation with smearing, +0.0002 from removing the smearing and +0.0021 from the dipolar fields between the atoms (without a sample's shape). Half the change in each element's spin–orbit energy is V +0.0026, Mn +0.0061, Al −0.0001. That splits what two elements cause together equally between them, and would add up to the first part if second order were exact.", "Orbital moments are means over a site's atoms, projected on orthogonalised (Löwdin) atomic orbitals, in second variation, and positive where parallel to the atom's spin.", "The dipolar part is summed over the spin density of the run without spin–orbit coupling. It leaves out each atom's field on itself, taking an atom to be all the points that lie nearest to it. With touching spheres as the atoms, it would be +0.0022 meV per magnetic atom, in place of +0.0021.", "In its projected form, r²SCAN sees the spin density only along the direction that is being tested, so a tilt of the spins away from that direction has no exchange field.", "The finest k-mesh has 3,920 points. The directions' energies are summed on it by tetrahedra, which have no smearing but converge more slowly with the k-mesh. The density, the spin and orbital moments and the elements' shares have a Gaussian smearing of 0.1 eV. The PAW data and the cutoff, of 528 eV, are the defaults of the DFT code.", "The remaining notes are on the crystal's structure and ground state.", "The energy above the hull isn't given."]}, "run_times": {"this_property": ["r²SCAN single point (8 atoms, 490 k-points, spin-polarised): 23 s on 4 vCPUs (Intel Xeon).", "NumPy and SciPy, dipolar sum over the spin density: 4 s on 4 vCPUs (Intel Xeon).", "r²SCAN single point with force-theorem magnetic anisotropy, continued from the converged state (8 atoms, 490 k-points, 3,920-point k-mesh for the non-self-consistent bands, spin-polarised): 4.7 min on 4 vCPUs (Intel Xeon).", "Together these used 20 vCPU-minutes."]}}